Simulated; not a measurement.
{"formula": "CaAgZn", "space_group": "Ima2", "property": "relaxed structure and formation energy", "method": {"name": "r²SCAN", "program": "dft", "known_error": "On alloys and other crystals with few anions or none in our tests, it missed measured formation enthalpies by 0.05 eV per atom and volumes by 1.5% on average. Its competing phases and elements may have used any of our builds. Put on one zero, their energies agreed within 0.13 meV per atom in nine of ten, but about one magnetic run in fifty ended in another state."}, "notes": ["A learned potential took the relaxation's first steps, and DFT finished it. No distortion of lower symmetry was looked for, except any that an order of spins or orbitals brings, so the crystal may be unstable against one.", "The hull is built from a list of measured and predicted phases of these elements, in the same method. Most of those were relaxed by a learned potential and then loosely by DFT, which in a few left the potential's cell as it was.", "In our tests the cohesive energies of 22 transition metals missed by 0.4 eV per atom on average, and a compound carries its elements' errors in proportion.", "The states at the Fermi level are averaged over about 0.1 eV.", "The formation energy is relative to fcc Ca, fcc Ag and hcp Zn."], "values": {"formation_energy_eV_per_atom": -0.299, "energy_above_hull_meV_per_atom": 3, "cohesive_energy_eV_per_atom": 2.44, "band_gap_eV": 0.0, "states_at_fermi_level_per_eV_per_atom": 0.53, "unenhanced_sommerfeld_coefficient_mJ_per_K2_per_mol_of_atoms": 1.25, "density_g_per_cm3": 5.43, "volume_Å3_per_atom": 21.74, "magnetic_order": "none", "dimensions_of_bonding": 3, "is_polar": true, "nearest_neighbours_Å": {"Zn–Zn": 2.6, "Ag–Zn": 2.65, "Ca–Zn": 3.13}, "neighbours": {"Ca": "6 Zn (1 at 3.13, 3 at 3.20 and 2 at 3.40 Å), 6 Ag at 3.13 to 3.42 Å and 4 Ca (2 at 3.72 and 2 at 3.85 Å)", "Ag": "2 Zn at 2.65 and 2.76 Å, 2 Ag at 2.80 Å and 6 Ca at 3.13 to 3.42 Å", "Zn": "2 Zn at 2.60 Å, 2 Ag at 2.65 and 2.76 Å and 6 Ca (1 at 3.13, 3 at 3.20 and 2 at 3.40 Å)"}, "lowest_mixture_of_other_formulas": [{"formula": "Ca2Ag3Zn", "space_group": "Cm", "share_of_atoms": 0.667, "formation_energy_eV_per_atom": -0.294, "structure_is_from": "OQMD"}, {"formula": "CaZn2", "space_group": "Imma", "share_of_atoms": 0.333, "formation_energy_eV_per_atom": -0.318, "structure_is_from": "the Materials Project"}], "energy_above_that_mixture_meV_per_atom": 3}, "structure": {"cell": {"a": 4.643, "b": 7.732, "c": 7.267}, "sites": [["Ca", "4b", 0.25, 0.1986, 0], ["Ag", "4b", 0.25, 0.6011, 0.1958], ["Zn", "4b", 0.25, 0.5754, 0.8165]], "relaxed_in": "r²SCAN", "before_relaxation": {"source": "a calculated one from the Open Quantum Materials Database", "space_group": "Ima2", "cell": {"a": 4.663, "b": 7.931, "c": 7.191}, "sites": [["Ca", "4b", 0.25, 0.211, 0], ["Ag", "4b", 0.25, 0.5986, 0.2059], ["Zn", "4b", 0.25, 0.578, 0.7964]]}}, "notes_on_the_results": {"notes": ["Another structure of this formula, one from the Materials Project in space group C2/m, is level with the crystal, and has nearly the same volume.", "No lower state came from starting with parallel or opposed spins."]}, "run_times": {"relaxation_and_ground_state": ["The learned potential PET-MAD, first guess at the structure, which DFT may not use (6 atoms): 13 s on 4 vCPUs (AMD EPYC).", "r²SCAN single point, 9 runs: from 13 s (6 atoms, 256 k-points, light settings) to 48 s (12 atoms, 128 k-points, spin-polarised, light settings) on 4 vCPUs (Intel Xeon), summing to 4.5 min.", "r²SCAN single point, 2 runs (12 atoms, 128 k-points, spin-polarised, light settings): 16 to 20 s each on 16 vCPUs (Intel Xeon).", "r²SCAN relaxation (6 atoms, 288 k-points, 4 steps): 40 s on 4 vCPUs (Intel Xeon).", "r²SCAN single point with band energies (6 atoms, 360 k-points, bands at 317 k-points): 13 s on 16 vCPUs (Intel Xeon).", "Together these used 35 vCPU-minutes."]}}